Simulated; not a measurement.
{"formula": "BaMg3GeN4", "space_group": "Cm", "property": "large polarons", "method": {"name": "r²SCAN, by Fröhlich's model and Feynman's solution of it, from the band masses, the Born charges and the vibrations at Γ", "program": "dft", "known_error": "In our tests on six simple semiconductors and halides, the electrons' coupling lay within 20% of the value that follows from measurements in five (listed by Devreese, arXiv:cond-mat/0004497) and was half of it in CuCl (whose measured phonon we took from memory), and holes, edges of d or f bands and compounds of Pb, Bi or Po weren't tested."}, "notes": ["Masses are in electron masses, at the polar phonons' energy from each band edge, and α is the Fröhlich coupling. The model leaves out short-range forces, which can trap a carrier whatever its α.", "Here k is in the reciprocal vectors of the cell that is given.", "The remaining notes are on the crystal's structure and ground state.", "The gap in r²SCAN is typically 20 to 30% too narrow, by our tests."], "structure": {"cell": {"a": 11.927, "b": 3.425, "c": 8.448, "beta": 134.58}, "sites": [["Ba", "2a", 0, 0, 0], ["Mg", "2a", 0.1858, 0, 0.5604], ["Mg", "2a", 0.3807, 0, 0.202], ["Mg", "2a", 0.6517, 0, 0.8329], ["Ge", "2a", 0.8116, 0, 0.4483], ["N", "2a", 0.259, 0, 0.8624], ["N", "2a", 0.4059, 0, 0.6244], ["N", "2a", 0.6205, 0, 0.3739], ["N", "2a", 0.7862, 0, 0.2087]], "relaxed_in": "r²SCAN", "starting_structure": "a calculated one, made by putting other elements into a structure from the Materials Project or the Crystallography Open Database and relaxing it with the learned potential PET-OMat"}, "values": {"electron_frohlich_coupling": null, "electron_polaron_binding_meV": null, "electron_polaron_mass_m_e": null, "hole_frohlich_coupling": 3.15, "hole_polaron_binding_meV": 182, "hole_polaron_mass_m_e": null, "mean_longitudinal_polar_phonon_meV": 55}, "ground_state": {"method": "r²SCAN", "program": "dft", "energy_above_hull_meV_per_atom": 17, "magnetic_order": "none"}, "notes_on_the_results": {"notes": ["ε∞ is 5.58 and ε₀ is 15.9, and 1/ε∞ − 1/ε₀, as a mean over directions, is 0.116. The longitudinal polar modes that screen most lie between 17 and 92 meV. One mean stands for them only roughly.", "Electrons, at Γ: the conductivity mass is 0.35, and α uses ⟨√m⟩² = 0.35. Summed over the polar modes, α is 1.13, and with a mean phonon of 55 meV the length √(ħ/2mω) is 14.1 Å. The polaron is bound by 63.2 meV, and its mass is 0.43. By direction and band, the masses run from about 0.21 to 0.66 or more, so one mass stands for them only roughly. None of these numbers for the electrons counts as a value, since in r²SCAN another valley at the zone-boundary point k = (1, 0, 0), or a flat stretch of the band, lies within 0.05 eV of their edge, and the model leaves that out.", "Holes, at Γ: the conductivity mass is 2.0, and α uses ⟨√m⟩² = 2.7. Summed over the polar modes, α is 3.15, and with a mean phonon of 55 meV the length √(ħ/2mω) is 5.0 Å. The polaron is bound by 182 meV, and its mass is 6.4. With the band's anisotropy, the coupling adds to the polaron's mass, to first order, as α = 5.12 would in a round band. By direction and band, the masses run from about 0.43 to 32 or more, so one mass stands for them only roughly. So heavy a carrier, with so short a length, may really be a small polaron, which this model doesn't describe. Many carriers would lie further from the edge than the band was followed, so the conductivity mass and the polaron's mass are rough. The band is no ellipsoid, and by a rough estimate its warping could change the polaron's mass by over a fifth. So the polaron's mass counts as no value.", "Each band within 0.12 eV of an edge is calculated out to 0.4 Å⁻¹ from it, and interpolated smoothly between the calculated directions. The conductivity mass is from the carriers' mean squared speed in those bands, by Boltzmann's weights. Their kT is set to two fifths of the phonons' energy, so that a parabolic band's current would be carried at that energy.", "For the coupling and the range of masses, a band is taken as a parabola in each direction, which understates α and the polaron's mass where it flattens further out. Where it doesn't reach the phonons' energy, the parabola is fitted where it comes nearest to that, and is rough. In the coupling, a split-off band counts by its Boltzmann factor at 300 K, or is left out if it's over 0.04 eV away and flat in some direction. A polaron's mass is the conductivity mass times the factor that Feynman's whole solution gives for the ellipsoid that best fits its band."]}, "run_times": {"this_property": ["r²SCAN DFPT Γ-point phonons, permittivity and Born charges with their ground state (9 atoms, 144 k-points, further k-points of its own for the field's response): 43 s on 16 vCPUs (Intel Xeon).", "r²SCAN single point with band energies, 4 runs (9 atoms, 81 k-points): from 13 s (bands at 21 k-points) to 30 s (bands at 105 k-points) on 4 vCPUs (Intel Xeon), summing to 74 s.", "r²SCAN single point with band energies (9 atoms, 81 k-points, bands at 169 k-points): 34 s on 4 vCPUs (Intel Xeon).", "Together these used 19 vCPU-minutes."]}}